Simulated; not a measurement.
{"formula": "CaFeF6", "space_group": "P-1", "property": "electronic permittivity and Born charges", "method": {"name": "HSE06 perturbation theory, with the ions held, on the structure from r²SCAN+U (U = 2.5 eV on Fe), in its magnetic order", "program": "dft", "known_error": "In our tests of HSE06 on 15 magnetic insulators, beside four in which it gave no value or didn't finish, the electronic permittivity was typically 6% from the measured one, and no crystal's mean error was much over 10%, except in two compounds of Eu, whose values were 20 and 51% too high."}, "notes": ["The indices and the reflectance, at normal incidence, hold well below the gap and above the vibrations, and the polarisability is by Clausius and Mossotti's relation. A single permittivity is a mean over directions, and the single index and the reflectance follow from the mean electronic permittivity. The principal indices are listed lowest first, and the birefringence is their spread.", "Tensors have x along a and y in the plane of a and b, and a Born tensor is that of the atom at its site's listed position, with a row for each direction of the field. An element's sites are numbered in the structure's order.", "The structure's stability wasn't tested in HSE06.", "The remaining notes are on the crystal's structure and ground state.", "In our tests on five chlorides and bromides, the gap in r²SCAN with a U was up to 1.5 eV too narrow. We have tested no fluoride, whose gap may be several eV too narrow.", "r²SCAN+U can choose the wrong magnetic order, or give one to a crystal that really has none.", "With a U, an order of the d orbitals can distort a crystal far more than it really does."], "caution": "Some of these results are doubtful; see the notes after them.", "structure": {"cell": {"a": 4.872, "b": 5.281, "c": 5.384, "alpha": 66.87, "beta": 67.22, "gamma": 63.71}, "sites": [["Ca", "1a", 0, 0, 0], ["Fe", "1h", 0.5, 0.5, 0.5], ["F", "2i", 0.1433, 0.7197, 0.7141], ["F", "2i", 0.2763, 0.5595, 0.2782], ["F", "2i", 0.4076, 0.1536, 0.7355]], "relaxed_in": "r²SCAN+U (U = 2.5 eV on Fe)", "starting_structure": "a calculated one from the Materials Project"}, "values": {"electronic_permittivity": 2.45, "refractive_index": 1.56, "principal_refractive_indices": [1.542, 1.565, 1.585], "birefringence": 0.042, "reflectance_below_the_gap": 0.048, "electronic_polarisability_Å3_per_formula_unit": 8.57, "electronic_permittivity_tensor": [[2.46, -0.02, 0.04], [-0.02, 2.4, 0.02], [0.04, 0.02, 2.48]], "born_charges_e": [{"site": "Ca", "mean": 2.71, "tensor": [[2.52, -0.43, -0.06], [0.4, 2.67, 0.03], [-0.12, -0.06, 2.93]]}, {"site": "Fe", "mean": 3.6, "tensor": [[3.55, 0.22, -0.1], [-0.18, 3.65, -0.06], [-0.05, -0.06, 3.6]]}, {"site": "F1", "mean": -1.08, "tensor": [[-0.67, 0.28, 0.27], [0.21, -1.48, -0.68], [0.2, -0.67, -1.08]]}, {"site": "F2", "mean": -0.93, "tensor": [[-1.25, 0.21, -0.72], [0.1, -0.52, 0.15], [-0.65, 0.24, -1.0]]}, {"site": "F3", "mean": -1.15, "tensor": [[-1.11, -0.38, 0.53], [-0.42, -1.16, 0.54], [0.53, 0.49, -1.18]]}]}, "ground_state": {"method": "r²SCAN+U", "program": "dft", "energy_above_hull_meV_per_atom": 30, "magnetic_order": "ferromagnetic", "kind_of_order_is_decided_in_this_method": false}, "notes_on_the_results": {"notes": ["Where the gap without exact exchange is narrow or closed, as it is here, HSE06's electronic permittivity can be far off.", "The remaining notes are on the crystal's structure and ground state.", "The crystal's relaxation began in space group R-3 with 8 atoms in the primitive cell, and didn't keep that symmetry.", "The crystal lies 30 meV per atom above another structure of this formula, one from our own calculations in space group C2/c.", "The magnetic order is undecided, since the lowest states are too close to rank with confidence."]}, "run_times": {"this_property": ["HSE06 single point (8 atoms, 80 k-points, spin-polarised): 66 s on 16 vCPUs (AMD EPYC).", "HSE06 DFPT permittivity and Born charges with their ground state (8 atoms, 80 k-points, further k-points of its own for the field's response, spin-polarised): 9.3 min on 16 vCPUs (Intel Xeon).", "Together these used 2.8 vCPU-hours."]}}